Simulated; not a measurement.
{"formula": "Ba3CaRu2O9", "space_group": "P-3m1", "property": "altermagnetism and spin splitting", "method": {"name": "r²SCAN", "program": "dft", "known_error": "Its classing of a given order agreed with a second analysis for all 137 antiferromagnets in our tests, so it is as sure as the calculated order and structure."}, "notes": ["In the calculated order, spins are opposed in all of the Ru–Ru pairs at 4.08 Å and in none at 5.81 Å. The real crystal's pattern can be another.", "The remaining notes are on the crystal's structure and ground state.", "r²SCAN can choose the wrong magnetic order, or give one to a crystal that really has none."], "caution": "The crystal's structure or ground state is in some doubt; see the notes after the results.", "values": {"is_altermagnet": false, "largest_spin_moment_within_a_sphere_μB": 1.41}, "structure": {"cell": {"a": 5.813, "c": 7.162}, "sites": [["Ba", "1a", 0, 0, 0], ["Ba", "2d", "1/3", "2/3", 0.3287], ["Ca", "1b", 0, 0, 0.5], ["Ru", "2d", "1/3", "2/3", 0.8381], ["O", "3e", 0.5, 0, 0], ["O", "6i", 0.1793, 0.8207, 0.687]], "relaxed_in": "r²SCAN", "starting_structure": "a calculated one from the Materials Project"}, "ground_state": {"method": "r²SCAN", "program": "dft", "energy_above_hull_meV_per_atom": 0, "magnetic_order": "antiferromagnetic"}, "notes_on_the_results": {"notes": ["It isn't an altermagnet, since an inversion takes one spin's atoms to the other's, which makes the two spins' bands the same at every k-point. None of the orders that were searched is one.", "The remaining notes are on the crystal's structure and ground state.", "Without a U, the gap in r²SCAN of a compound with moments on an open d shell can be several times too narrow.", "The ground state leaves out spin–orbit coupling, which is strong on Ru, and can change or remove the moments, and with them the order and any gap."]}}